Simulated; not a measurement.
{"material": "amorphous In₄₉Sn₃₇Ga₁₄ oxide", "family": "amorphous oxide semiconductors", "design": {"base": "In", "second": "Ga", "second_percent": 14, "third": "Sn", "third_percent": 37, "fourth": null, "fourth_percent": 0}, "nominal_atomic_percent": {"Ga": 5.21, "In": 18.25, "O": 62.76, "Sn": 13.78}, "method": "One cell of this glass, which learned potentials quenched from the melt and DFT then relaxed. One cell's values scatter about the glass's. Springs kept the hot anions from pairing. So fast a quench leaves more disorder than a real glass has, and the composition may really crystallise or unmix. VASP then calculated the cells in r²SCAN+rVV10 at one k-point, without spin. A cell counts as relaxed if no force is over 0.15 eV/Å. A learned potential proposes how the ions follow a strain or a field, and directions in which it slides are pinned. That can leave one cell's modulus a fifth too high. The moduli are Voigt's averages, an upper bound. Neighbours are counted within 1.32 times the cation's usual distance to its three nearest anions, and their means are over the cations. The mean bond length averages each kind of bond's median. The formation energy is from the elements' crystals and molecules, whose runs had their own cutoff and k-meshes, with no correction. The electrons' responses are plain r²SCAN's. ε∞ is from our DFT code, by perturbation theory on a 3×3×3 mesh, with the cells as VASP had relaxed them. The ions' part of κ is VASP's, with Born charges from a finite field at one k-point. The spectrum is VASP's, of independent electrons on a 3×3×3 mesh, with the empty bands raised by HSE06's shift. Tauc's line is fitted where α is 30,000 to 200,000 per cm, and no gap is given where it ends well below the cells' lowest transitions. The index is at 633 nm, from our DFT code's ε∞, with that spectrum's dispersion.", "check_against_measurements": {"summary": "Against measurements on dense films and bulk glasses of oxides and oxynitrides, this method's mean error, and its root-mean-square error in a change, were: density 1% low and 5% (45 cases); Young's modulus 18% low and 21% (29 cases); index 1% high and 3% (34 cases); dielectric constant κ 3% low and 37% (76 cases); Tauc gap 13% low and 23% (31 cases, and 1 with no value). Over amorphous materials of all sorts, they were 1% high and 2% for 50 bond lengths, and 1% high and 13% for 53 coordination numbers. No formation energy or thermal conductivity was compared. Those cases had ε∞ from VASP's finite field at one k-point, so the index and κ with our DFT code's ε∞ haven't been compared with measurements.", "properties": {"density": {"bar": "met", "least_change_taken_as_resolved": "12%"}, "Young's modulus": {"bar": "missed, with an error in a change of 21% (23% among films), against a bar of 11% and 64% for predicting no change", "least_change_taken_as_resolved": "26%"}, "refractive index": {"bar": "missed, with an error in a change of 4.1% among films, against a bar of 3.5% and 19% for predicting no change", "least_change_taken_as_resolved": "7%"}, "dielectric constant κ": {"bar": "missed, with an error in a change of 37% (45% among films), against a bar of 15% and 90% for predicting no change", "least_change_taken_as_resolved": "57%"}, "mean bond length": {"bar": "missed, with an error in a change of 2.7% among films, against a bar of 2% and 22% for predicting no change", "least_change_taken_as_resolved": "4%"}, "mean coordination number": {"bar": "missed, with an error in a change of 13% (15% among films), against a bar of 10% and 69% for predicting no change", "least_change_taken_as_resolved": "17%"}}}, "atoms_in_the_cell": {"Ga": 6, "In": 18, "O": 64, "Sn": 14}, "density_g_per_cm3": 6.474, "youngs_modulus_gpa": 108.776, "mean_coordination": 5.553, "mean_bond_length_angstrom": 2.089, "formation_energy_ev_per_atom": -1.776, "static_dielectric_constant": 14.735, "refractive_index": 2.141, "bulk_modulus_gpa": 110.576, "shear_modulus_gpa": 40.708, "electronic_dielectric_constant": 4.313, "hse06_gap_between_levels_at_gamma_ev": 2.121, "failures": [], "structure_from_the_learned_potential": {"cubic_cell_side_angstrom": 11.004, "positions_angstrom": {"Ga": [[6.657, 1.884, 3.492], [10.23, 8.817, 4.072], [6.207, 0.805, 0.285], [8.315, 10.05, 6.268], [6.801, 7.455, 10.579], [1.417, 9.883, 1.885]], "In": [[5.352, 7.242, 6.501], [9.502, 7.837, 1.036], [2.89, 8.414, 4.159], [8.449, 4.329, 2.021], [6.048, 10.162, 8.474], [7.351, 2.172, 6.826], [5.287, 4.395, 0.837], [0.618, 7.127, 6.378], [4.777, 2.836, 8.889], [2.843, 4.406, 6.667], [0.797, 0.017, 5.361], [0.165, 4.985, 10.946], [2.714, 9.239, 7.809], [9.093, 10.749, 9.372], [6.313, 7.088, 2.709], [4.377, 8.973, 0.648], [8.546, 5.664, 5.605], [10.737, 3.564, 7.354]], "O": [[10.216, 7.059, 4.555], [4.534, 0.051, 0.776], [0.88, 5.033, 6.262], [4.016, 4.38, 10.028], [6.398, 3.497, 2.529], [2.356, 0.274, 6.957], [1.609, 0.605, 1.261], [7.867, 9.186, 7.914], [1.895, 6.583, 4.292], [3.924, 5.989, 7.658], [8.717, 2.329, 3.025], [1.798, 6.169, 10.71], [1.766, 8.879, 5.943], [10.474, 9.183, 8.792], [7.401, 0.197, 4.289], [7.181, 8.785, 5.44], [5.803, 8.967, 10.182], [7.579, 5.657, 3.65], [4.124, 10.27, 4.81], [5.137, 6.556, 0.02], [9.559, 0.339, 0.636], [6.745, 3.194, 8.529], [0.372, 8.849, 0.781], [4.909, 7.761, 4.491], [3.795, 4.336, 4.727], [1.588, 7.417, 8.218], [7.654, 6.823, 1.139], [10.367, 5.922, 1.849], [4.205, 2.81, 6.884], [10.024, 9.802, 5.599], [9.616, 6.765, 7.081], [9.089, 9.212, 2.69], [8.707, 4.039, 7.096], [5.284, 2.386, 10.985], [1.643, 2.989, 7.849], [0.918, 9.48, 3.622], [10.658, 0.683, 3.394], [4.943, 5.575, 2.638], [4.71, 8.906, 7.473], [8.557, 0.586, 7.275], [3.638, 1.144, 9.348], [8.399, 8.715, 10.45], [1.754, 10.241, 9.392], [3.127, 8.25, 10.056], [6.991, 0.757, 1.902], [2.298, 1.474, 4.695], [10.071, 4.144, 9.351], [1.124, 3.666, 3.405], [6.913, 3.031, 5.027], [5.729, 0.613, 6.914], [7.505, 6.41, 9.078], [7.113, 0.461, 9.754], [4.79, 1.795, 4.021], [1.668, 2.453, 10.502], [10.677, 1.217, 9.332], [2.973, 8.929, 2.123], [7.502, 4.26, 0.123], [6.404, 5.593, 5.977], [10.388, 3.37, 1.109], [9.827, 4.465, 4.29], [10.306, 6.86, 10.186], [3.414, 3.136, 1.659], [10.727, 1.939, 5.887], [5.961, 9.06, 2.312]], "Sn": [[4.028, 1.04, 5.845], [5.922, 9.707, 4.21], [8.101, 4.454, 9.21], [3.322, 1.581, 0.375], [8.827, 0.241, 2.529], [5.801, 4.579, 4.256], [1.687, 1.178, 8.722], [0.013, 1.651, 0.325], [10.469, 2.575, 4.038], [0.368, 5.61, 3.593], [0.985, 8.226, 9.977], [3.046, 2.899, 3.544], [3.537, 6.28, 9.678], [9.074, 7.738, 8.732]]}}, "structure_relaxed_by_dft": {"cubic_cell_side_angstrom": 10.987, "positions_angstrom": {"Ga": [[6.646, 1.881, 3.486], [10.206, 8.797, 4.067], [6.181, 0.774, 0.301], [8.293, 10.032, 6.252], [6.785, 7.461, 10.559], [1.414, 9.879, 1.89]], "In": [[5.401, 7.254, 6.502], [9.482, 7.823, 1.041], [2.891, 8.395, 4.162], [8.433, 4.323, 2.019], [6.031, 10.171, 8.468], [7.369, 2.169, 6.803], [5.279, 4.389, 0.832], [0.611, 7.116, 6.374], [4.783, 2.822, 8.864], [2.849, 4.415, 6.659], [0.803, 0.008, 5.358], [0.168, 4.983, 10.933], [2.721, 9.222, 7.803], [9.081, 10.744, 9.369], [6.305, 7.081, 2.705], [4.359, 8.942, 0.653], [8.534, 5.66, 5.588], [10.723, 3.559, 7.344]], "O": [[10.194, 7.034, 4.543], [4.499, 0.044, 0.808], [0.876, 5.021, 6.242], [4.026, 4.377, 9.994], [6.39, 3.493, 2.514], [2.364, 0.272, 6.948], [1.608, 0.627, 1.276], [7.814, 9.142, 7.884], [1.897, 6.571, 4.288], [3.929, 6.007, 7.639], [8.7, 2.317, 3.026], [1.807, 6.149, 10.718], [1.767, 8.858, 5.945], [10.452, 9.179, 8.759], [7.409, 0.184, 4.321], [7.179, 8.731, 5.409], [5.793, 8.992, 10.181], [7.571, 5.656, 3.641], [4.119, 10.247, 4.803], [5.116, 6.567, 0.019], [9.539, 0.348, 0.634], [6.748, 3.174, 8.512], [0.355, 8.856, 0.778], [4.902, 7.732, 4.487], [3.783, 4.324, 4.714], [1.577, 7.389, 8.215], [7.643, 6.808, 1.134], [10.374, 5.925, 1.846], [4.197, 2.806, 6.863], [10.012, 9.786, 5.597], [9.596, 6.759, 7.068], [9.055, 9.197, 2.687], [8.699, 4.037, 7.07], [5.278, 2.375, 10.969], [1.648, 2.989, 7.835], [0.916, 9.465, 3.628], [10.652, 0.676, 3.375], [4.928, 5.57, 2.624], [4.714, 8.902, 7.461], [8.547, 0.574, 7.29], [3.639, 1.128, 9.328], [8.388, 8.713, 10.434], [1.742, 10.235, 9.391], [3.113, 8.246, 10.034], [6.969, 0.73, 1.923], [2.287, 1.459, 4.682], [10.056, 4.132, 9.342], [1.125, 3.649, 3.396], [6.892, 3.029, 5.018], [5.735, 0.611, 6.888], [7.478, 6.403, 9.051], [7.109, 0.472, 9.752], [4.777, 1.773, 3.999], [1.673, 2.466, 10.485], [10.66, 1.227, 9.316], [2.955, 8.89, 2.121], [7.492, 4.265, 0.115], [6.401, 5.58, 5.974], [10.363, 3.369, 1.113], [9.808, 4.452, 4.273], [10.292, 6.855, 10.165], [3.417, 3.141, 1.655], [10.701, 1.927, 5.884], [5.951, 9.057, 2.302]], "Sn": [[4.027, 1.036, 5.834], [5.918, 9.694, 4.201], [8.087, 4.45, 9.187], [3.318, 1.587, 0.372], [8.818, 0.238, 2.528], [5.786, 4.578, 4.249], [1.685, 1.179, 8.702], [0.014, 1.658, 0.326], [10.456, 2.564, 4.033], [0.375, 5.59, 3.592], [0.969, 8.234, 9.956], [3.04, 2.885, 3.534], [3.52, 6.274, 9.659], [9.052, 7.733, 8.711]]}}, "run_times": ["r²SCAN response to a field in our DFT code, 4 runs (102 atoms): 28 to 36 s each on one H100."]}